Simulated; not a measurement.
{"formula": "Ni2ZnGa", "space_group": "P4/mmm", "property": "optical response and colour of a metal", "method": {"name": "r²SCAN", "program": "dft", "known_error": "In our tests on 21 metals, its reflectance near 633 nm missed the measured one by 4 percentage points in the median, but by 19 to 28 in copper, TiN and AuAl₂, and in an earlier test by 38 in VN."}, "notes": ["The spectrum is that of independent particles, without local fields or spin–orbit coupling. The free electrons' damping isn't calculated, but taken as 0.1 eV. The transitions between bands are smeared by 0.1 eV, and their lifetimes, which would smooth peaks and dips, are left out.", "A reflectance is a flat surface's at normal incidence, and the colour is that of its mirror reflection in daylight. They and ε are means over polarisations. The film is free-standing and has that mean ε, and the sunlight is AM1.5G. The sphere is far smaller than the wavelength, and a value for a range is a mean over photon energy. The dip is the lowest clear local minimum from 390 to 750 nm, and its place is only rough.", "The lowest plasmon is taken as the first energy at which ε₁ rises through zero with an ε₂ under 2, or under 5 if that zero is sharp. The strongest peak of energy loss can lie far higher. Over 8 eV ε₁ often grazes zero, so the plasmon can be many eV wide, and another zero could have counted. Its energy hasn't been tested against measurement."], "caution": "The crystal's structure or ground state is in some doubt; see the notes after the results.", "values": {"unscreened_plasma_energy_of_free_electrons_eV": 6.56, "least_unscreened_plasma_energy_over_polarisations_eV": 6.26, "polarisation_of_plasmon_and_onset": "none, as they are those of the mean ε", "lowest_plasmon_eV": 14.72, "interband_onset_eV": null, "reflectance_percent": {"450 nm": 37, "550 nm": 48, "633 nm": 54, "650 nm": 55}, "permittivity_at_633_nm": {"ε1": -4.4, "ε2": 10}, "dip_in_reflectance": {"wavelength_nm": 400, "reflectance_percent": 28}, "interband_ε2": {"0.5 eV": 26, "0.75 eV": 8.1, "1 eV": 7.2, "1.25 eV": 8.8, "1.5 eV": 11, "2 eV": 9.6, "3 eV": 5.8, "5 eV": 8.7}, "plasmonic_quality_−ε1/ε2_at_633_nm": 0.43, "colour_CIELAB": {"L*": 75, "a*": 0, "b*": 12, "C*": 12}, "sunlight_absorbed_by_an_opaque_piece_percent": 37, "daylight_through_a_10_nm_film_percent": 41, "width_of_hyperbolic_range_eV": 0.0, "absorption_of_a_small_sphere_in_water_um2_per_um3": {"400 to 700 nm": 27, "700 to 1350 nm": 7.1}, "mean_interband_ε2_from_800_to_2500_nm": 10}, "structure": {"cell": {"a": 2.882, "c": 5.657}, "sites": [["Ni", "2g", 0, 0, 0.2557], ["Zn", "1c", 0.5, 0.5, 0], ["Ga", "1d", 0.5, 0.5, 0.5]], "relaxed_in": "r²SCAN", "starting_structure": "a calculated one from the Open Quantum Materials Database"}, "ground_state": {"method": "r²SCAN", "program": "dft", "energy_above_hull_meV_per_atom": 15, "magnetic_order": "none"}, "notes_on_the_results": {"notes": ["The free electrons' plasma energy is 6.56 eV (6.7 across c and 6.3 along c). The mean ε₁ first rises through zero at 2.81 eV, but with an ε₂ of 6.6 that is too damped to count as a plasmon. The lowest zero that is sharp, or has little loss, is the plasmon at 14.72 eV.", "Up to 8 eV, the mean ε₂ of the transitions between bands has local peaks of 12 at 1.6 eV, 16 at 4.3 eV and 11 at 6.4 eV. It is already over 1 at 0.3 eV, the lowest energy that is looked at, so no onset is given. A clear window, in which it stays under 1 just above the plasmon, is looked for only where the plasmon lies under 5 eV.", "Between 0.5 and 5 eV, a small sphere of it in water absorbs with its most prominent peak at 2.80 eV, where its cross-section for each volume is 35 μm² per μm³ and ε is −0.67 + 7.4i for the polarisation that absorbs most. By 5 eV that cross-section has risen further, to 57. The sphere's plasmon needs ε₁ near −3.5 and a small ε₂.", "From 4.28 eV to 4.58 eV, ε₁ is negative for one polarisation and positive for another, and that is the widest of several such stretches. But to count as hyperbolic it has to be larger in size than ε₂ in both, and no such range is 0.05 eV wide. Within that stretch it comes nearest at 4.40 eV, where ε is 4.1 + 15i across c and −4.3 + 15i along c.", "The remaining notes are on the crystal's structure and ground state.", "Another structure of this formula, one from the Materials Project in space group Fm-3m, lies 13 meV per atom below the crystal."]}, "run_times": {"this_property": ["r²SCAN single point with independent-particle optics (4 atoms, 1,210 k-points, 605-point k-mesh for the optics, 58 bands, k·p interpolation between the k-points): 45 s on 4 vCPUs (Intel Xeon)."]}}